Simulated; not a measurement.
{"formula": "C2H5LiS", "space_group": "P2_1/c", "property": "lattice thermal conductivity", "of": {"temperature_K": 600}, "method": {"name": "the phonons' Boltzmann equation with three-phonon, four-phonon and isotope scattering, and wave-like tunnelling between branches, on forces from r²SCAN+rVV10", "program": "The DFT code, phono3py 4.13 and FourPhonon 1.3, with our own scripts for the force constants", "known_error": "In our tests near 300 K, some in PBEsol, crystals that were too anharmonic for this method or had imaginary modes came out at 0.3 to 4 times the measured value."}, "notes": ["An element's sites are numbered in the order in which the structure lists them.", "Wavevectors q are in the reciprocal axes of the conventional cell.", "The remaining notes are on the crystal's structure and ground state.", "The gap in r²SCAN+rVV10 is typically 20 to 30% too narrow, by our tests."], "caution": "Some of these results are doubtful; see the notes after them.", "structure": {"cell": {"a": 8.008, "b": 5.092, "c": 9.616, "beta": 102.57}, "sites": [["Li", "4e", 0.0062, 0.1473, 0.4034], ["C", "4e", 0.1869, 0.6907, 0.9696], ["C", "4e", 0.3421, 0.0861, 0.8149], ["H", "4e", 0.2579, 0.7295, 0.5715], ["H", "4e", 0.2722, 0.5502, 0.9331], ["H", "4e", 0.3096, 0.2388, 0.7335], ["H", "4e", 0.4181, 0.171, 0.9126], ["H", "4e", 0.4151, 0.5675, 0.276], ["S", "4e", 0.1423, 0.5497, 0.3452]], "relaxed_in": "r²SCAN+rVV10", "starting_structure": "a measured one from the Crystallography Open Database"}, "values": {"conductivity_W_per_m_K": null}, "ground_state": {"method": "r²SCAN+rVV10", "program": "dft", "energy_above_hull_meV_per_atom": 265, "magnetic_order": "none"}, "notes_on_the_results": {"notes": ["The conductivity isn't settled, since the calculation gives its phonons a mean width of 71.6% of their frequencies, counting none as over 100%, which is too wide for the method, whose limit is 8%. That width may be the method's error, since the crystal has stiff bonds, with phonons up to 3108 cm⁻¹, and where such bonds swing, as in a molecular ion, this method can overstate four-phonon scattering. Without four-phonon scattering, whose calculated rates are unsure once they are so high, the mean width would be 7.3%. The fitted force constants give no imaginary phonon.", "The mesh of phonons is too coarse for it. Much of the heat would pass by tunnelling between modes, which this method overestimates in a crystal of weakly bound layers, chains or molecules. The solution itself came to 5.35 W/(m K), as a mean over directions. That and the figures below may be far off, and count as no values. In our tests, crystals that were too anharmonic mostly came out at 0.4 to 0.9 times their measured conductivities, but CuI at 4 times. The force constants were fitted to the forces in 70 randomly displaced supercells, with Born charges found by perturbation theory with r²SCAN.", "By direction, the solution came to 3.48 W/(m K) along a, 6.15 along b and 6.10 along c, and its principal values are 3.41, 6.15 and 6.50. The lowest lies 9° from a. The lowest isn't settled, since much of it is tunnelling between modes, which this method overestimates across weakly bound layers or chains.", "The heat capacity is 2.54 MJ/(m³ K). In displacements as large as classical thermal motion's, the cubic forces are 24% of the harmonic ones. The strongest bonds set that figure, which says little of a loosely held atom. Over all the modes, most of which carry little heat, the phonons' widths are on average 71.6% of their frequencies, and would be 7.3% without four-phonon scattering. Four-phonon collisions make 70% of the scattering of those that carry the heat.", "Half of the heat is carried by phonons below 30 cm⁻¹, and nine tenths below 94, in a spectrum that reaches 3108 and whose widest gap runs from 1464 to 2972. Half is carried by free paths of over 1.3 nm, in modes that hold 0.18% of the heat capacity. Half is carried by phonons that are faster than 2.2 km/s, and half by those that live longer than 0.64 ps. These medians follow whichever modes still carry the heat, so more scattering can raise them.", "By frequency, in steps of 50 cm⁻¹ from zero, the shares of the heat are 81, 10, 3, 1, 0, 0 and 2%, with 4% above 350. By branch, counted from the lowest at each wavevector, the first 6 carry 17, 49, 18, 2, 3 and 1%, and the other 102 together 11%.", "These are the 8 modes with the largest shares of the heat on this mesh of 175 wavevectors, each with its number of equivalent wavevectors, its frequency, speed and lifetime, and their joint share: branch 2 at q = (0, 0, 1/5), ×2, 17 cm⁻¹, 2.6 km/s, 4.7 ps, 19.1%; branch 3 at q = (0, 0, 1/5), ×2, 32 cm⁻¹, 4.2 km/s, 0.85 ps, 9.1%; branch 2 at q = (1/5, 0, 1/5), ×2, 27 cm⁻¹, 2.2 km/s, 1.9 ps, 5.3%; branch 1 at q = (0, 1/7, 0), ×2, 17 cm⁻¹, 1.9 km/s, 1.3 ps, 4.4%; branch 2 at q = (1/5, 0, 0), ×2, 19 cm⁻¹, 2.0 km/s, 0.96 ps, 3.0%; branch 2 at q = (2/5, 0, −1/5), ×2, 36 cm⁻¹, 2.7 km/s, 0.72 ps, 2.9%; branch 2 at q = (1/5, 1/7, −2/5), ×4, 41 cm⁻¹, 1.7 km/s, 0.83 ps, 2.5%; branch 2 at q = (2/5, 0, 1/5), ×2, 38 cm⁻¹, 3.1 km/s, 0.54 ps, 2.5%. The modes nearest Γ also stand for the longer waves that the mesh misses, so their shares, and those of the lowest frequencies, depend on the mesh. The four-phonon rates are sampled at random, so the lifetime and share of a mode that is scattered mostly that way can be far off.", "It would be 5% higher without four-phonon scattering, the same with one isotope of each element, and the same by relaxation times. Tunnelling between modes gives 99% of it, or 5.3 W/(m K), which is left out of the shares of the heat above. In grains of 100 nm, whose walls scatter every phonon, it is 5.35 W/(m K), or 100% as much. That includes 5.3 W/(m K) of tunnelling, which was calculated again with the walls' scattering added to the modes' widths. Of the heat in those grains, tunnelling aside, half is carried below 31 cm⁻¹ and nine tenths below 96, and the lowest three branches carry 83%. Tunnelling isn't calculated again for the mean values without four-phonon scattering and with one isotope of each element, but is held at 5.3 W/(m K).", "By the fitted force constants, the lowest optical mode at Γ is 65 cm⁻¹, with 52% of its kinetic energy on C (30% on C2 and 22% on C1), 22% on S, 16% on H and 10% on Li; and the lowest mode of the waves that double the cell, at q = (1/2, 0, 0), is 25 cm⁻¹, moving the atoms mostly along c, with 48% of its kinetic energy on S, 34% on C (19% on C1 and 16% on C2) and 11% on Li. Under 40 cm⁻¹ the fit can be off by tens of cm⁻¹, and can hide a weak instability. A mode can be low because its atoms are heavy, so these shares needn't show which atom is held most loosely.", "At 600 K its phonons are strongly damped. Heat then also shifts their frequencies, which is left out, and can change the value by a third or more. The widths and the four-phonon share may be too high, and the conductivity too low, since the crystal has stiff bonds, with phonons up to 3108 cm⁻¹, and where such bonds swing, as in a molecular ion, this method can overstate four-phonon scattering. Hydrogen's zero-point motion is large, and its effect on the force constants is left out. In our test, r²SCAN gave LiH 1.5 times its measured conductivity, and NaH 3 times a pressed pellet's.", "In its harmonic spectrum, by frozen waves, a mode at Γ or on the zone's boundary is too soft, beside the calculation's noise, to be sure of its frequency or that it's real.", "The remaining notes are on the crystal's structure and ground state.", "Its volume ends 6% smaller than in the measured structure from which it began. The calculation leaves out thermal and zero-point expansion."]}, "run_times": {"this_property": ["Drawing of randomly displaced supercells: 5 s on 4 vCPUs (AMD EPYC).", "r²SCAN+rVV10 single point, 74 runs: from 6 s (108 atoms, 2×2×2 k-mesh) to 26 s (180 atoms, 2×2×2 k-mesh) on 16 vCPUs, summing to 16 min.", "r²SCAN DFPT permittivity and Born charges with their ground state (36 atoms, 24 k-points, further k-points of its own for the field's response): 14 s on 16 vCPUs (AMD EPYC).", "phono3py and FourPhonon, phonon Boltzmann transport with three-phonon scattering and randomly sampled four-phonon processes, after a fit of force constants to given forces (36 atoms, 175 three-phonon q-points): 13 min on 16 vCPUs (AMD EPYC).", "Together these used 7.7 vCPU-hours."]}}